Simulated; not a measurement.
{"formula": "TlNiPaS3", "space_group": "Cmcm", "property": "spin–orbit splittings at the band edges", "method": {"name": "r²SCAN with spin–orbit coupling", "program": "dft", "known_error": "In our tests on 11 semiconductors with no atom heavier than tellurium, r²SCAN's split-off energies were typically 5% under the measured ones (in Carrier and Wei, arXiv:cond-mat/0403409), while its gaps are usually too narrow, and its spin splittings have had only one test against measurement (Sakano et al., arXiv:1205.3005)."}, "notes": ["The bands, and so the gap, were made self-consistent with spin–orbit coupling, with no atom moved.", "The crystal has an inversion, which with time reversal keeps every level twofold, so no band's spins are split.", "Coordinates of k are in the reciprocal axes of the conventional cell.", "The remaining notes are on the crystal's structure and ground state.", "Few compounds of Pa have been made, so a missing competing phase is likelier than usual.", "With spin–orbit coupling a gap in r²SCAN is usually too narrow, so it needn't be nearer the real one than the gap without."], "caution": "The crystal's structure or ground state is in some doubt; see the notes after the results.", "structure": {"cell": {"a": 3.88, "b": 14.194, "c": 10.068}, "sites": [["Tl", "4c", 0, 0.2563, 0.25], ["Ni", "4c", 0, 0.5296, 0.25], ["Pa", "4a", 0, 0, 0], ["S", "4c", 0, 0.9415, 0.25], ["S", "8f", 0, 0.378, 0.5679]], "relaxed_in": "r²SCAN", "starting_structure": "a calculated one from the Alexandria database"}, "values": {"r²SCAN_gap_without_the_coupling_eV": 0.59, "r²SCAN_gap_with_the_coupling_eV": 0.41, "valence_top_at": "Γ", "conduction_bottom_at": "near k = (0.39, 1, 0)", "valence_spin_splitting_meV": 0, "valence_spin_splitting_coefficient_α_eV_Å": 0, "conduction_spin_splitting_meV": 0, "conduction_spin_splitting_coefficient_α_eV_Å": 0}, "ground_state": {"method": "r²SCAN", "program": "dft", "energy_above_hull_meV_per_atom": 0, "magnetic_order": "none"}, "notes_on_the_results": {"notes": ["Without the coupling, the valence edge at Γ has three levels within 84 meV. With it, the second pair of levels there lies 97 meV lower than the first, and the third 131 meV lower. The closest fit to one threefold level has a split-off energy of 86 meV, with the reverse of the coupling's sign in p orbitals. That doesn't count as a value, since without the coupling another level lies only 59 meV beyond them, and may be among those pairs.", "Without the coupling, the conduction edge isn't a threefold level that lies clear of the other bands, so it gets no split-off energy.", "The remaining notes are on the crystal's structure and ground state.", "Without spin–orbit coupling, a narrow gap in r²SCAN of a compound of Sb, Te, Hg or Tl can be too wide as well as too narrow."]}, "run_times": {"this_property": ["r²SCAN+SOC single point with band energies (12 atoms, 81 k-points, with a search for the band edges over many further k-points): 10 s on 16 vCPUs (AMD EPYC)."]}}